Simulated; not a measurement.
{"formula": "C18H28FeN14O2Se2", "space_group": "P-1", "property": "band gap", "method": {"name": "HSE06, without phonons or spin–orbit coupling, but for the values that name the coupling", "program": "dft", "known_error": "In our tests on eight compounds of Cr, Fe, Co or Ni without moments, HSE06's gap was always wider than the measured one, by 0.5 to 2.3 eV, about as much as it lay above plain r²SCAN's."}, "notes": ["If this gap lies between the filled and the empty d levels of Fe, HSE06 may overstate it, since in pyrite it sets such levels over 1 eV farther apart than GW does (Zhang and Jiang, 2021, Front. Chem. 9, 747972).", "Coordinates of k are in the reciprocal axes of the conventional cell."], "caution": "The crystal's structure or ground state is in some doubt; see the notes after the results.", "values": {"band_gap_eV": 4.01, "gap_type": "direct", "valence_top_at": "zone-boundary point k = (0.5, 0, 0)", "conduction_bottom_at": "zone-boundary point k = (0.5, 0, 0)", "least_direct_gap_eV": 4.01, "band_gap_with_spin_orbit_eV": 3.99}, "structure": {"cell": {"a": 7.381, "b": 9.149, "c": 10.219, "alpha": 114.76, "beta": 91.77, "gamma": 96.06}, "sites": [["Fe", "1a", 0, 0, 0], ["C", "2i", 0.0758, 0.8258, 0.6904], ["C", "2i", 0.1502, 0.7047, 0.0013], ["C", "2i", 0.1571, 0.0793, 0.7696], ["C", "2i", 0.2648, 0.0824, 0.5398], ["C", "2i", 0.2983, 0.269, 0.1568], ["C", "2i", 0.3842, 0.049, 0.1409], ["C", "2i", 0.4082, 0.5038, 0.5322], ["C", "2i", 0.4259, 0.544, 0.6924], ["C", "2i", 0.4711, 0.0845, 0.5362], ["O", "2i", 0.0166, 0.5697, 0.3121], ["N", "2i", 0.0741, 0.8013, 0.9826], ["N", "2i", 0.0859, 0.9673, 0.8111], ["N", "2i", 0.1348, 0.8454, 0.5775], ["N", "2i", 0.1866, 0.0072, 0.6296], ["N", "2i", 0.2429, 0.1098, 0.1005], ["N", "2i", 0.4638, 0.2999, 0.2257], ["N", "2i", 0.4795, 0.8391, 0.7824], ["H", "2i", -0.0652, 0.4251, 0.7733], ["H", "2i", 0.0274, 0.7082, 0.6868], ["H", "2i", 0.0756, 0.6679, 0.3928], ["H", "2i", 0.1849, 0.2088, 0.8353], ["H", "2i", 0.1962, 0.0146, 0.4312], ["H", "2i", 0.2272, 0.2052, 0.5834], ["H", "2i", 0.2222, 0.3603, 0.1503], ["H", "2i", 0.2922, 0.5471, 0.735], ["H", "2i", 0.3211, 0.387, 0.4775], ["H", "2i", 0.3347, 0.5932, 0.5153], ["H", "2i", 0.3877, 0.922, 0.1128], ["H", "2i", 0.4636, 0.8509, 0.3533], ["H", "2i", 0.4832, 0.8446, 0.5232], ["H", "2i", 0.4948, 0.455, 0.7133], ["Se", "2i", 0.2889, 0.5745, 0.0357]], "relaxed_in": "r²SCAN+rVV10", "starting_structure": "a measured one from the Crystallography Open Database"}, "ground_state": {"method": "r²SCAN+rVV10", "program": "dft", "energy_above_hull_meV_per_atom": 198, "band_gap_eV": 2.68, "magnetic_order": "none"}, "notes_on_the_results": {"notes": ["The valence bands are as high at the zone-boundary point k = (0.5, 0, −0.5), to within 0.01 eV.", "The gap with spin–orbit coupling is HSE06's, less the 0.02 eV that the coupling takes from the gap in r²SCAN on this structure.", "The remaining notes are on the crystal's structure and ground state.", "Its volume ends 10% smaller than in the measured structure from which it began. The calculation leaves out thermal and zero-point expansion.", "An atom of Fe has a shortest bond of 1.89 Å, against 2.14 in the starting structure. So it may have ended in a lower spin state than the real crystal's, and then the structure, moments and gap aren't the real one's."]}, "run_times": {"this_property": ["HSE06 single point with band energies (65 atoms, 18 k-points, bands at 6 k-points): 60 s on 32 vCPUs (AMD EPYC).", "r²SCAN single point, 2 runs (65 atoms): 10 s (18 k-points) and 25 s (60 k-points) on 16 vCPUs (AMD EPYC).", "r²SCAN single point with band energies, 3 runs (65 atoms, 18 k-points): from 19 s (bands at 30 k-points) to 30 s (bands at 52 k-points) on 16 vCPUs (AMD EPYC), summing to 79 s.", "r²SCAN+SOC single point with band energies (65 atoms, 18 k-points, with a search for the band edges over many further k-points): 40 s on 16 vCPUs (AMD EPYC).", "Together these used 73 vCPU-minutes.", "Of these, the runs added for a study of the band edges with spin–orbit coupling (methods run: r²SCAN, r²SCAN+SOC) used 41 vCPU-minutes.", "A calculation may also rest on runs that weren't added for it."]}}